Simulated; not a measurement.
{"formula": "Mg(HSeO3)2", "space_group": "P2_1/c", "property": "dielectric response", "method": {"name": "r²SCAN perturbation theory, at 0 K", "program": "dft"}, "notes": ["Harmonic stretches of bonds to H lie several per cent above the real ones.", "Any group that turns in the real crystal, and would add to the static permittivity, is held here in one orientation.", "The indices and the reflectance, at normal incidence, hold well below the gap and above the vibrations, and the polarisability is by Clausius and Mossotti's relation. A single permittivity is a mean over directions, and the single index and the reflectance follow from the mean electronic permittivity. The principal indices are listed lowest first, and the birefringence is their spread.", "Tensors have x along a and y in the plane of a and b, and a Born tensor is that of the atom at its site's listed position, with a row for each direction of the field. An element's sites are numbered in the structure's order.", "The listed frequencies are harmonic, at Γ and transverse, with each degenerate set given once. Stability away from Γ wasn't calculated.", "The remaining notes are on the crystal's structure and ground state.", "The gap in r²SCAN is typically 20 to 30% too narrow, by our tests."], "structure": {"cell": {"a": 5.575, "b": 5.26, "c": 10.551, "beta": 120.91}, "sites": [["Mg", "2a", 0, 0, 0], ["H", "4e", 0.2965, 0.0394, 0.5273], ["Se", "4e", 0.3226, 0.6825, 0.3349], ["O", "4e", 0.1747, 0.5751, 0.7203], ["O", "4e", 0.2572, 0.7474, 0.4714], ["O", "4e", 0.314, 0.2166, 0.5675]], "relaxed_in": "r²SCAN", "starting_structure": "a measured one from the Crystallography Open Database"}, "values": {"static_permittivity": 5.85, "electronic_permittivity": 2.92, "ionic_permittivity": 2.94, "refractive_index": 1.71, "principal_refractive_indices": [1.675, 1.7, 1.75], "birefringence": 0.075, "reflectance_below_the_gap": 0.068, "electronic_polarisability_Å3_per_formula_unit": 12.4, "static_permittivity_tensor": [[6.2, 0, 0.75], [0, 5.29, 0], [0.75, 0, 6.07]], "electronic_permittivity_tensor": [[2.93, 0, 0.07], [0, 2.81, 0], [0.07, 0, 3.02]], "born_charges_e": [{"site": "Mg", "mean": 2.41, "tensor": [[2.66, 0.1, 0.09], [0.03, 1.97, -0.19], [-0.23, 0.3, 2.59]]}, {"site": "H", "mean": 0.73, "tensor": [[0.18, 0.07, -0.04], [-0.07, 1.39, 0.41], [-0.13, 0.8, 0.62]]}, {"site": "Se", "mean": 2.65, "tensor": [[2.76, 0.22, 0.24], [0.38, 2.14, -0.45], [0.27, -0.45, 3.04]]}, {"site": "O1", "mean": -1.51, "tensor": [[-1.09, -0.22, -0.14], [-0.18, -1.51, -0.54], [-0.19, -1.1, -1.93]]}, {"site": "O2", "mean": -1.57, "tensor": [[-1.55, 0.09, 0.54], [-0.17, -1.44, 0.02], [0.58, -0.5, -1.7]]}, {"site": "O3", "mean": -1.5, "tensor": [[-1.63, -0.41, -0.65], [-0.01, -1.56, -0.19], [-0.41, -0.58, -1.32]]}], "infrared_active_frequencies_cm-1": [80, 103, 124, 126, 152, 163, 165, 256, 266, 272, 279, 298, 309, 318, 326, 415, 418, 431, 437, 494, 500, 587, 597, 754, 772, 869, 870, 889, 895, 1247, 1248, 2911, 2946], "permittivity_that_each_adds": [0.09, 0.04, 0.01, 0.09, 0.01, 0.02, 0.04, 0.12, 0.02, 0.29, 0.2, 0.05, 0.54, 0.32, 0.01, 0.12, 0.0, 0.09, 0.01, 0.18, 0.05, 0.17, 0.0, 0.17, 0.0, 0.06, 0.05, 0.06, 0.01, 0.0, 0.01, 0.03, 0.06], "other_optical_frequencies_cm-1": [76, 77, 88, 109, 120, 139, 160, 169, 227, 229, 258, 273, 345, 350, 378, 386, 475, 481, 575, 586, 745, 774, 858, 858, 871, 922, 1292, 1295, 2861, 2863], "highest_polar_longitudinal_frequency_cm-1": 3043}, "ground_state": {"method": "r²SCAN", "program": "dft", "energy_above_hull_meV_per_atom": 0, "magnetic_order": "none"}, "notes_on_the_results": {"notes": ["Of the 2.94 that the ions add to the mean permittivity, 0.54 comes from the vibration at 309 cm⁻¹ (kinetic energy 58% Mg and 37% O), 0.32 from that at 318 cm⁻¹ (53% Mg and 39% O) and 0.29 from that at 272 cm⁻¹ (51% Mg and 39% O). The lowest vibration that adds 0.1 or more is at 256 cm⁻¹ (72% Mg and 18% O), and adds 0.12. The polar vibrations' mean frequency, weighted by what each adds and taken over inverse squares, is 289 cm⁻¹. That leaves out those under 103 cm⁻¹, which together add only 0.09.", "The lowest optical vibration's kinetic energy is 65% O and 34% Se, and the highest one's 93% H.", "The structure's symmetry forbids piezoelectricity."], "on_the_method": {"known_error": "In our tests against measurements, in r²SCAN, electronic permittivities of main-group and closed-shell compounds were typically 4% too high (65 crystals), and static ones under 20 were 4% off (85, mostly measured at room temperature), but no tested crystal was molecular or hydrogen-bonded."}}, "run_times": {"this_property": ["r²SCAN DFPT Γ-point phonons, permittivity and Born charges with their ground state (22 atoms, 36 k-points, further k-points of its own for the field's response): 35 s on 16 vCPUs (AMD EPYC)."]}}